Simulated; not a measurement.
{"subject": "A step of wet etching: the Si–N bond of Si(CH₃)(OH)₂–NHSiH₃, attacked in water by water, with 3 further water molecules", "context": "The cluster is a free molecule that stands for one site of SiCN, with no lattice to hold it. The etchant is met in rinses and every aqueous bath. Clusters and etchants are crossed systematically, so this needn't be a workable etch, and one step's rate isn't a film's etch rate.", "cluster_smiles": "C[Si:1](O)(O)[NH:2][SiH3]", "etchant_smiles": "[OH2:3]", "numbered_atoms": "1 is the centre, 2 leaves it, and 3 or an atom like it attacks. Protons on N, O, S and halogens are free to move, so the names are of the starting forms.", "total_charge": 0, "method": {"search": "A learned potential (OrbMol-v2), with a correction for the solvent that we fitted to DFT, searched at random for the complexes, intermediates and saddles, with protons passing directly or by way of the other molecules. It kept only paths on which the named etchant breaks the named bond, though a water may bind the centre too, and which leave the cluster's other bonds whole. So an attack by another of the molecules, on another bond or on a capping group may be faster. Most of that search ran on a quicker network that we taught to copy the potential, which then refined the lowest. All structures are closed shells, so no path by way of radicals, or of the solid's own electrons and holes, was searched.", "structures_and_vibrations": "B3LYP-D4 in PySCF, in a C-PCM continuum of water with SMD's radii (but at least 2 Å for metals), then converged the lowest candidates, followed each saddle downhill to both its ends by relaxations in short steps, and gave the vibrations, by differences of its forces. Its basis is def2-SVP on H to F, and def2-TZVP on heavier atoms without the main groups' f functions, with diffuse functions on N, chalcogens and halogens. Every structure, vibration and energy here is from DFT or beyond. ", "energies": "Final energies are single points by PySCF, in the def2-TZVPD basis with density fitting, in SMD's continuum of water at 25 °C, with SMD18's radii for Br and I and at least 2 Å for each metal. Elements past Kr have def2's scalar-relativistic core potentials, and there is no other relativity, no spin–orbit coupling and no counterpoise correction. The second continuum is C-PCM, with 1.2 times the van der Waals radii (1.32 Å for H, and at least 2.4 Å for metals) and no surface tensions. The values in a vacuum are on the same structures. There most ions with two or more negative charges don't bind their last electrons, which only the basis holds in. CCSD(T) is a composite estimate of its basis limit in a vacuum, with ωB97M-V's solvation energy added: Hartree–Fock in quadruple zeta, MP2's correlation extrapolated from triple and quadruple zeta (both by PySCF), and Psi4's DLPNO-CCSD(T) less its local MP2 in triple zeta, with its normal cut-offs, but for a tight one on pairs and looser ones on triples. The bases are jun-cc-pV(n+d)Z for H, B to F and Al to Cl, cc-pwCVnZ for the d block, and aug-cc-pwCVnZ less its highest diffuse shell for the heavier p block, with core potentials from Cu on. The d block's outer cores and the heavier p block's d shells are correlated, and other cores are frozen. On 14 small reactions of ours, the local approximation was 0.014 eV (0.6% of their mean size) from canonical CCSD(T) on average, and at most 0.04 eV (3%), and bound every complex a little too weakly.", "charges_and_bond_orders": "Charges, Wiberg's bond orders (both in intrinsic atomic orbitals) and frontier levels are ωB97M-V's in SMD. Atoms are numbered by their lines in that point's own structure, and angles are in degrees.", "free_energies": "A free energy adds to each method's energy the zero-point and thermal terms of a rigid rotor and harmonic oscillator, with Grimme's free-rotor entropy for soft modes, at 1 mol/L. Each state is the lowest arrangement that was found for it, with no symmetry number or entropy of conformers, so values are for one bond. Changes of conformer and of hydrogen bonds, the moves of protons away from an intermediate's centre or within the reactants' and products' complexes, and a metal's uptake of water are all taken to be fast.", "barriers_and_rates": "The barrier is the largest rise in free energy along the path, from the separate reactants, their complex, or any intermediate that is reached before that rise's top. B3LYP-D4, with estimated thermal terms, judges which minima off the path are so reached. But where such a minimum seemed deep enough to raise the barrier, and its way in lay within about 30 kJ/mol of that top, ωB97M-V at 25 °C settles it for all methods. Every method's barrier is along the path that is lowest by ωB97M-V, which needn't be its own lowest. Rates are Eyring's, with no tunnelling or recrossing. The continuum is that of pure water at 25 °C at every temperature, which is a rough stand-in for a hot or concentrated bath, and its own entropy is counted in the energy. Bringing molecules together costs a gas's entropy here, so a barrier from the separate reactants probably grows too fast with temperature, by roughly 15 kJ/mol in 100 K, and these rates give no reliable activation energy."}, "known_errors": "These calculations missed their check against measurements, in every method. On 31 measured rates of molecules in water, ωB97M-V's barriers are 13 kJ/mol (17%) off on average, which is over a hundredfold in rate. It orders 49 of 53 clearly different pairs of molecules' rates rightly, but its differences are about as far off as the measured ones are large. Against 19 etch rates of Si, Ge and their compounds, each taken as one site's barrier, it's 27 kJ/mol (30%) off, and orders only 16 of 21 clear pairs rightly, so it doesn't predict selectivities. Its 22 activation energies are 30 kJ/mol (51%) too low on average. No molecule tested an oxidation, fluoride's attack on Si, or any bond of Si or Ge but Si–O, and nothing tested HfO₂, ZrO₂, a low-k film or any III–V compound but AlN. For Si–N bonds, ωB97M-V's barriers are 38 kJ/mol (40%) too low on average against six etch rates of silicon nitride, and they wrongly make it faster than silica in dilute HF. In our own tests, three new searches in place of the one, with an earlier and less thorough way of following them up, moved 102 barriers by 4 kJ/mol (6%) on average, 13 of them by over 10, and by at most 26. Converging and vibrating the structures again in a triple-zeta basis on every atom moved 21 smaller cases' barriers by 1.2 kJ/mol (1.4%) on average, and by at most 4. The forces leave out the grid's response. Adding it, on a finer grid, moved 34 structures' free energies by 0.3 kJ/mol on average (0.4% of a typical barrier), and by at most 3.", "separate_reactants": {"about": "The zero of every level is the cluster alone at 1 mol/L, and the etchant together with its waters at 13.8 mol/L, which is pure water's 55.3 shared among such clusters, each in the continuum.", "cluster": {"centre": "Si2", "centre's_charge": 1.8, "centre's_neighbours": [{"atoms": "Si2–N5", "group": "NH(Si), which leaves", "length_ang": 1.716, "bond_order": 0.78, "charge": -1.21, "hydrogen_bonds_accepted": 0}, {"atoms": "Si2–C1", "group": "CH₃", "length_ang": 1.847, "bond_order": 0.8, "charge": -0.94, "angle_from_the_leaving_atom": 115}, {"atoms": "Si2–O3", "group": "OH", "length_ang": 1.658, "bond_order": 0.73, "charge": -0.91, "hydrogen_bonds_accepted": 0, "angle_from_the_leaving_atom": 102}, {"atoms": "Si2–O4", "group": "OH", "length_ang": 1.66, "bond_order": 0.74, "charge": -0.91, "hydrogen_bonds_accepted": 0, "angle_from_the_leaving_atom": 112}], "highest_filled_eV": -9.726, "lowest_empty_eV": 0.77, "imaginary_modes_counted_as_real_per_cm": ["8i"]}, "etchant_with_its_waters": {"molecules": "4 H₂O", "highest_filled_eV": -11.552}}, "mechanism": "associative: the centre takes a new group, and the bond breaks afterwards", "lowest_path_found": [{"point": "the reactants' complex", "molecules": "Si₂CH₉NO₂ + 4 H₂O", "free_energy_at_25_C_kJ_per_mol": {"ωB97M-V": 18.3, "PBE0-D3(BJ)": 12.2, "r²SCAN-D4": 11.4, "LC-ωPBE-D3(BJ)": 19.4, "CCSD(T)": 19.9, "ωB97M-V in C-PCM": 19.4}, "energy_without_thermal_terms_by_ωB97M-V_kJ_per_mol": -40.1, "centre": "Si2", "centre's_charge": 1.78, "centre's_neighbours": [{"atoms": "Si2–N5", "group": "NH(Si), which leaves", "length_ang": 1.752, "bond_order": 0.71, "charge": -1.19, "hydrogen_bonds_accepted": 1}, {"atoms": "Si2–C1", "group": "CH₃", "length_ang": 1.847, "bond_order": 0.81, "charge": -0.93, "angle_from_the_leaving_atom": 113}, {"atoms": "Si2–O3", "group": "OH", "length_ang": 1.644, "bond_order": 0.77, "charge": -0.94, "hydrogen_bonds_accepted": 0, "angle_from_the_leaving_atom": 106}, {"atoms": "Si2–O4", "group": "OH", "length_ang": 1.644, "bond_order": 0.78, "charge": -0.93, "hydrogen_bonds_accepted": 0, "angle_from_the_leaving_atom": 109}]}, {"point": "saddle 1", "what": "Between the two ends of its descents, Si2–O7 forms and H15 moves from O8 to O4.", "unstable_mode_per_cm": "782i", "that_mode_mostly_changes": ["O8–H15", "O4–H15"], "free_energy_at_25_C_kJ_per_mol": {"ωB97M-V": 97.3, "PBE0-D3(BJ)": 93.2, "r²SCAN-D4": 81.5, "LC-ωPBE-D3(BJ)": 96.8, "CCSD(T)": 107.4, "ωB97M-V in C-PCM": 100.2}, "energy_without_thermal_terms_by_ωB97M-V_kJ_per_mol": 40.6, "note": "By ωB97M-V, with the thermal terms, it lies under a neighbouring minimum, and so is no barrier from that side.", "centre": "Si2", "centre's_charge": 1.73, "centre's_neighbours": [{"atoms": "Si2–N5", "group": "NH₂(Si), which leaves", "length_ang": 1.999, "bond_order": 0.41, "charge": -0.93, "hydrogen_bonds_accepted": 0}, {"atoms": "Si2–C1", "group": "CH₃", "length_ang": 1.867, "bond_order": 0.78, "charge": -0.93, "angle_from_the_leaving_atom": 93}, {"atoms": "Si2–O3", "group": "OH", "length_ang": 1.675, "bond_order": 0.71, "charge": -0.92, "hydrogen_bonds_accepted": 0, "angle_from_the_leaving_atom": 87}, {"atoms": "Si2–O4", "group": "OH", "length_ang": 1.61, "bond_order": 0.89, "charge": -1.02, "hydrogen_bonds_accepted": 0, "angle_from_the_leaving_atom": 91}, {"atoms": "Si2–O7", "group": "OH₂", "length_ang": 2.047, "bond_order": 0.33, "charge": -0.72, "hydrogen_bonds_accepted": 0, "angle_from_the_leaving_atom": 173}], "other_changing_bonds": [{"atoms": "O4–H15", "length_ang": 1.192, "bond_order": 0.44}, {"atoms": "O8–H15", "length_ang": 1.228, "bond_order": 0.42}]}, {"point": "intermediate 1", "what": "an adduct", "molecules": "Si₂CH₁₂NO₃⁺ + OH⁻ + 2 H₂O", "free_energy_at_25_C_kJ_per_mol": {"ωB97M-V": 99.3, "PBE0-D3(BJ)": 94.3, "r²SCAN-D4": 83.7, "LC-ωPBE-D3(BJ)": 97.1, "CCSD(T)": 109.1, "ωB97M-V in C-PCM": 101.0}, "energy_without_thermal_terms_by_ωB97M-V_kJ_per_mol": 35.4, "centre": "Si2", "centre's_charge": 1.75, "centre's_neighbours": [{"atoms": "Si2–N5", "group": "NH₂(Si), which leaves", "length_ang": 2.003, "bond_order": 0.41, "charge": -0.93, "hydrogen_bonds_accepted": 0}, {"atoms": "Si2–C1", "group": "CH₃", "length_ang": 1.865, "bond_order": 0.79, "charge": -0.93, "angle_from_the_leaving_atom": 92}, {"atoms": "Si2–O3", "group": "OH", "length_ang": 1.671, "bond_order": 0.72, "charge": -0.91, "hydrogen_bonds_accepted": 0, "angle_from_the_leaving_atom": 86}, {"atoms": "Si2–O4", "group": "OH", "length_ang": 1.64, "bond_order": 0.79, "charge": -0.94, "hydrogen_bonds_accepted": 0, "angle_from_the_leaving_atom": 88}, {"atoms": "Si2–O7", "group": "OH₂", "length_ang": 1.943, "bond_order": 0.4, "charge": -0.72, "hydrogen_bonds_accepted": 0, "angle_from_the_leaving_atom": 174}]}, {"point": "saddle 2", "what": "Between the two ends of its descents, Si2–N5 breaks, H23 moves from O9 to O8 and H25 moves from O7 to O9.", "unstable_mode_per_cm": "928i", "that_mode_mostly_changes": ["O8–H23", "O9–H23"], "free_energy_at_25_C_kJ_per_mol": {"ωB97M-V": 96.6, "PBE0-D3(BJ)": 89.2, "r²SCAN-D4": 76.3, "LC-ωPBE-D3(BJ)": 92.4, "CCSD(T)": 108.0, "ωB97M-V in C-PCM": 99.3}, "energy_without_thermal_terms_by_ωB97M-V_kJ_per_mol": 40.8, "note": "By ωB97M-V, with the thermal terms, it lies under a neighbouring minimum, and so is no barrier from that side.", "centre": "Si2", "centre's_charge": 1.75, "centre's_neighbours": [{"atoms": "Si2–N5", "group": "NH₂(Si), which leaves", "length_ang": 2.023, "bond_order": 0.4, "charge": -0.94, "hydrogen_bonds_accepted": 0}, {"atoms": "Si2–C1", "group": "CH₃", "length_ang": 1.867, "bond_order": 0.78, "charge": -0.93, "angle_from_the_leaving_atom": 94}, {"atoms": "Si2–O3", "group": "OH", "length_ang": 1.673, "bond_order": 0.71, "charge": -0.9, "hydrogen_bonds_accepted": 0, "angle_from_the_leaving_atom": 85}, {"atoms": "Si2–O4", "group": "OH", "length_ang": 1.651, "bond_order": 0.78, "charge": -0.94, "hydrogen_bonds_accepted": 0, "angle_from_the_leaving_atom": 87}, {"atoms": "Si2–O7", "group": "OH₂", "length_ang": 1.893, "bond_order": 0.44, "charge": -0.74, "hydrogen_bonds_accepted": 0, "angle_from_the_leaving_atom": 174}], "other_changing_bonds": [{"atoms": "O7–H25", "length_ang": 1.068, "bond_order": 0.59}, {"atoms": "O8–H23", "length_ang": 1.241, "bond_order": 0.41}, {"atoms": "O9–H23", "length_ang": 1.188, "bond_order": 0.45}, {"atoms": "O9–H25", "length_ang": 1.437, "bond_order": 0.26}]}, {"point": "the products' complex", "molecules": "SiCH₆O₃ + SiH₅N + 3 H₂O", "free_energy_at_25_C_kJ_per_mol": {"ωB97M-V": -16.5, "PBE0-D3(BJ)": -20.5, "r²SCAN-D4": -25.3, "LC-ωPBE-D3(BJ)": -14.8, "CCSD(T)": -13.8, "ωB97M-V in C-PCM": -19.2}, "energy_without_thermal_terms_by_ωB97M-V_kJ_per_mol": -70.5, "centre": "Si2", "centre's_charge": 1.82, "centre's_neighbours": [{"atoms": "Si2–N5", "group": "NH₂(Si), which leaves", "length_ang": 3.81, "bond_order": 0, "charge": -1.0, "hydrogen_bonds_accepted": 1}, {"atoms": "Si2–C1", "group": "CH₃", "length_ang": 1.843, "bond_order": 0.81, "charge": -0.94}, {"atoms": "Si2–O3", "group": "OH", "length_ang": 1.647, "bond_order": 0.76, "charge": -0.93, "hydrogen_bonds_accepted": 0}, {"atoms": "Si2–O4", "group": "OH", "length_ang": 1.647, "bond_order": 0.76, "charge": -0.94, "hydrogen_bonds_accepted": 0}, {"atoms": "Si2–O8", "group": "OH", "length_ang": 1.656, "bond_order": 0.72, "charge": -0.91, "hydrogen_bonds_accepted": 1}], "imaginary_modes_counted_as_real_per_cm": ["25i"]}], "barrier": {"at_25_C_kJ_per_mol": {"ωB97M-V": 99.3, "PBE0-D3(BJ)": 94.3, "r²SCAN-D4": 83.7, "LC-ωPBE-D3(BJ)": 97.1, "CCSD(T)": 109.1, "ωB97M-V in C-PCM": 101.0}, "range_over_the_methods_kJ_per_mol": 25.4, "that_range_as_percent_of_ωB97M-V's_barrier": 26, "by_ωB97M-V_it_runs": "from the separate reactants to intermediate 1", "its_parts_by_ωB97M-V_kJ_per_mol": {"energy_in_a_vacuum": 41.4, "the_continuum": -5.9, "zero_point_energy": 12.6, "thermal_enthalpy": -4.9, "minus_T_times_entropy": 56.3}, "the_same_rise_by_the_structures'_B3LYP-D4_kJ_per_mol": 102.8}, "rates": [{"celsius": 25, "barrier_by_ωB97M-V_kJ_per_mol": 99.3, "log10_of_the_rate_per_second_in_pure_water": {"ωB97M-V": -4.6, "PBE0-D3(BJ)": -3.7, "r²SCAN-D4": -1.9, "LC-ωPBE-D3(BJ)": -4.2, "CCSD(T)": -6.3, "ωB97M-V in C-PCM": -4.9}}, {"celsius": 80, "barrier_by_ωB97M-V_kJ_per_mol": 110.1, "log10_of_the_rate_per_second_in_pure_water": {"ωB97M-V": -3.4, "PBE0-D3(BJ)": -2.7, "r²SCAN-D4": -1.1, "LC-ωPBE-D3(BJ)": -3.1, "CCSD(T)": -4.9, "ωB97M-V in C-PCM": -3.7}}, {"celsius": 160, "barrier_by_ωB97M-V_kJ_per_mol": 125.9, "log10_of_the_rate_per_second_in_pure_water": {"ωB97M-V": -2.2, "PBE0-D3(BJ)": -1.6, "r²SCAN-D4": -0.3, "LC-ωPBE-D3(BJ)": -2.0, "CCSD(T)": -3.4, "ωB97M-V in C-PCM": -2.4}}], "another_path": {"mechanism": "associative: the centre takes a new group, and the bond breaks afterwards", "points": ["the reactants' complex", {"point": "saddle 3", "what": "Between the two ends of its descents, Si2–O7 forms, H14 moves from O10 to O3 and H27 moves from O7 to O10.", "unstable_mode_per_cm": "130i", "that_mode_mostly_changes": ["Si2–O7"], "free_energy_at_25_C_kJ_per_mol": {"ωB97M-V": 103.7, "PBE0-D3(BJ)": 98.8, "r²SCAN-D4": 90.3, "LC-ωPBE-D3(BJ)": 103.3, "CCSD(T)": 114.6, "ωB97M-V in C-PCM": 105.4}, "energy_without_thermal_terms_by_ωB97M-V_kJ_per_mol": 46.9, "centre": "Si2", "centre's_charge": 1.76, "centre's_neighbours": [{"atoms": "Si2–N5", "group": "NH₂(Si), which leaves", "length_ang": 1.924, "bond_order": 0.47, "charge": -0.94, "hydrogen_bonds_accepted": 0}, {"atoms": "Si2–C1", "group": "CH₃", "length_ang": 1.855, "bond_order": 0.81, "charge": -0.92, "angle_from_the_leaving_atom": 99}, {"atoms": "Si2–O3", "group": "OH", "length_ang": 1.626, "bond_order": 0.82, "charge": -0.95, "hydrogen_bonds_accepted": 0, "angle_from_the_leaving_atom": 94}, {"atoms": "Si2–O4", "group": "OH", "length_ang": 1.635, "bond_order": 0.79, "charge": -0.93, "hydrogen_bonds_accepted": 0, "angle_from_the_leaving_atom": 93}, {"atoms": "Si2–O7", "group": "OH₂", "length_ang": 2.399, "bond_order": 0.19, "charge": -0.78, "hydrogen_bonds_accepted": 0, "angle_from_the_leaving_atom": 177}], "other_changing_bonds": [{"atoms": "O3–H14", "length_ang": 1.042, "bond_order": 0.62}, {"atoms": "O10–H14", "length_ang": 1.484, "bond_order": 0.23}]}, {"point": "intermediate 2", "what": "an adduct", "molecules": "Si₂CH₁₁NO₃ + 3 H₂O", "free_energy_at_25_C_kJ_per_mol": {"ωB97M-V": 32.0, "PBE0-D3(BJ)": 35.0, "r²SCAN-D4": 29.2, "LC-ωPBE-D3(BJ)": 34.7, "CCSD(T)": 35.6, "ωB97M-V in C-PCM": 32.9}, "energy_without_thermal_terms_by_ωB97M-V_kJ_per_mol": -23.5, "centre": "Si2", "centre's_charge": 1.77, "centre's_neighbours": [{"atoms": "Si2–N5", "group": "NH₂(Si), which leaves", "length_ang": 2.212, "bond_order": 0.28, "charge": -0.95, "hydrogen_bonds_accepted": 0}, {"atoms": "Si2–C1", "group": "CH₃", "length_ang": 1.871, "bond_order": 0.78, "charge": -0.93, "angle_from_the_leaving_atom": 86}, {"atoms": "Si2–O3", "group": "OH", "length_ang": 1.679, "bond_order": 0.7, "charge": -0.91, "hydrogen_bonds_accepted": 0, "angle_from_the_leaving_atom": 80}, {"atoms": "Si2–O4", "group": "OH", "length_ang": 1.664, "bond_order": 0.74, "charge": -0.94, "hydrogen_bonds_accepted": 0, "angle_from_the_leaving_atom": 82}, {"atoms": "Si2–O7", "group": "OH", "length_ang": 1.745, "bond_order": 0.6, "charge": -0.89, "hydrogen_bonds_accepted": 1, "angle_from_the_leaving_atom": 172}]}, {"point": "saddle 4", "what": "Between the two ends of its descents, Si2–N5 breaks.", "unstable_mode_per_cm": "56i", "that_mode_mostly_changes": ["Si2–N5"], "free_energy_at_25_C_kJ_per_mol": {"ωB97M-V": 33.9, "PBE0-D3(BJ)": 37.3, "r²SCAN-D4": 31.5, "LC-ωPBE-D3(BJ)": 37.5, "CCSD(T)": 38.0, "ωB97M-V in C-PCM": 34.7}, "energy_without_thermal_terms_by_ωB97M-V_kJ_per_mol": -23.0, "centre": "Si2", "centre's_charge": 1.78, "centre's_neighbours": [{"atoms": "Si2–N5", "group": "NH₂(Si), which leaves", "length_ang": 2.292, "bond_order": 0.24, "charge": -0.96, "hydrogen_bonds_accepted": 0}, {"atoms": "Si2–C1", "group": "CH₃", "length_ang": 1.868, "bond_order": 0.78, "charge": -0.93, "angle_from_the_leaving_atom": 85}, {"atoms": "Si2–O3", "group": "OH", "length_ang": 1.675, "bond_order": 0.7, "charge": -0.9, "hydrogen_bonds_accepted": 0, "angle_from_the_leaving_atom": 80}, {"atoms": "Si2–O4", "group": "OH", "length_ang": 1.66, "bond_order": 0.74, "charge": -0.94, "hydrogen_bonds_accepted": 0, "angle_from_the_leaving_atom": 81}, {"atoms": "Si2–O7", "group": "OH", "length_ang": 1.735, "bond_order": 0.61, "charge": -0.89, "hydrogen_bonds_accepted": 1, "angle_from_the_leaving_atom": 173}]}, "the products' complex"], "barrier_at_25_C_kJ_per_mol": {"ωB97M-V": 103.7, "PBE0-D3(BJ)": 98.8, "r²SCAN-D4": 90.3, "LC-ωPBE-D3(BJ)": 103.3, "CCSD(T)": 114.6, "ωB97M-V in C-PCM": 105.4}}, "net_reaction": {"about": "That bond's reaction with the neutral reagent, between separate molecules in the continuum with no explicit water, each at 1 mol/L but for water, which is pure. Against eight measured equilibria, ωB97M-V's net reactions are 28 kJ/mol (109%) too favourable for the four in which HF replaces a borate's OH, and 6 (47%) off on average for the rest.", "smiles": "C[Si](O)(O)N[SiH3] + O >> C[Si](O)(O)O + N[SiH3]", "free_energy_at_25_C_kJ_per_mol": {"ωB97M-V": -37.6, "PBE0-D3(BJ)": -35.1, "r²SCAN-D4": -40.4, "LC-ωPBE-D3(BJ)": -33.7, "CCSD(T)": -36.2, "ωB97M-V in C-PCM": -41.1}, "energy_without_thermal_terms_by_ωB97M-V_kJ_per_mol": -25.1}, "other_saddles_or_held_points": {"about": "These are the structures' own B3LYP-D4 energies, with no thermal terms, above the reactants' complex. None is on the paths above.", "list": [{"between": ["the reactants' complex", "the products' complex"], "is_a_saddle": true, "energy_kJ_per_mol": 91.8, "changing_bonds_ang": ["Si–N 1.91", "Si–O 2.62"]}]}, "starts_in_the_search": 9740, "series": ["Si(OH)₂R–NHSiH₃, in which what changes is the group R on the centre", "Si(CH₃)(OH)₂–NHSiH₃ with each etchant"], "structures_ang": {"the separate cluster": ["C -0.008 -0.549 2.143", "Si 0.574 -0.243 0.418", "O 1.085 1.316 0.178", "O 1.817 -1.319 0.195", "N -0.629 -0.401 -0.797", "Si -1.190 0.758 -1.954", "H 0.818 -0.447 2.865", "H -0.801 0.164 2.418", "H -0.417 -1.569 2.237", "H 1.729 1.692 0.794", "H 2.208 -1.370 -0.691", "H -1.064 -1.321 -0.870", "H -2.268 0.112 -2.743", "H -0.120 1.199 -2.888", "H -1.734 1.979 -1.305"], "the reactants' complex": ["C 1.924 -2.413 1.401", "Si 0.840 -1.155 0.592", "O -0.316 -0.713 1.674", "O 0.240 -1.840 -0.776", "N 1.686 0.317 0.156", "Si 2.251 1.516 1.293", "O -3.678 -0.474 -0.682", "O -2.067 1.186 0.866", "O -1.480 -0.383 -2.339", "O -0.325 1.817 -1.263", "H 2.740 -2.714 0.725", "H 2.375 -2.004 2.319", "H 1.351 -3.316 1.671", "H -0.967 -0.005 1.413", "H -0.371 -1.335 -1.366", "H 2.340 0.177 -0.620", "H 3.044 2.520 0.543", "H 1.086 2.174 1.931", "H 3.103 0.947 2.371", "H -4.453 -0.055 -1.086", "H -2.992 -0.485 -1.391", "H -2.734 0.647 0.379", "H -1.536 1.600 0.153", "H -1.093 0.506 -2.141", "H -1.441 -0.492 -3.301", "H 0.030 2.616 -1.681", "H 0.444 1.358 -0.840"], "saddle 1": ["C 0.271 -0.028 2.434", "Si 0.652 0.042 0.607", "O 1.876 1.069 0.104", "O -0.185 -0.827 -0.459", "N 2.054 -1.378 0.732", "Si 2.483 -2.139 -0.845", "O -0.587 1.661 0.424", "O -2.243 -0.164 -1.545", "O -3.115 0.795 0.748", "O -1.142 2.143 -2.167", "H -0.604 0.573 2.718", "H 1.137 0.341 3.009", "H 0.089 -1.069 2.745", "H 1.634 1.999 -0.003", "H -1.201 -0.519 -1.001", "H 2.883 -0.990 1.196", "H 3.842 -2.712 -0.696", "H 1.512 -3.216 -1.109", "H 2.490 -1.110 -1.900", "H -0.685 1.952 -0.526", "H 1.707 -2.104 1.370", "H -2.584 -0.882 -2.095", "H -2.969 0.383 -0.155", "H -3.795 1.473 0.621", "H -1.522 1.433 0.691", "H -1.602 1.252 -2.124", "H -0.396 2.021 -2.772"], "intermediate 1": ["C 0.607 -0.391 2.315", "Si 0.717 -0.004 0.494", "O 1.952 0.974 -0.064", "O -0.325 -0.702 -0.563", "N 1.963 -1.536 0.156", "Si 2.117 -2.049 -1.568", "O -0.372 1.591 0.701", "O -2.583 0.374 -1.161", "O -2.857 0.991 1.312", "O -1.246 2.515 -1.604", "H -0.110 0.247 2.851", "H 1.596 -0.257 2.783", "H 0.313 -1.443 2.465", "H 1.799 1.928 -0.014", "H -1.231 -0.290 -0.813", "H 2.879 -1.297 0.552", "H 3.440 -2.702 -1.710", "H 1.042 -3.018 -1.848", "H 2.048 -0.862 -2.437", "H -0.589 2.045 -0.176", "H 1.636 -2.335 0.713", "H -3.188 -0.109 -1.741", "H -2.905 0.673 0.341", "H -2.950 0.194 1.855", "H -1.281 1.393 1.094", "H -0.630 2.384 -2.341", "H -1.843 1.685 -1.591"], "saddle 2": ["C 0.112 -0.234 2.034", "Si 0.498 -0.115 0.211", "O 1.776 0.817 -0.336", "O -0.342 -1.042 -0.867", "N 1.865 -1.605 0.277", "Si 3.466 -1.206 0.998", "O -0.649 1.381 0.045", "O -2.658 -0.105 -1.804", "O -3.068 0.871 0.366", "O -1.130 1.918 -2.539", "H -0.974 -0.142 2.194", "H 0.592 0.599 2.572", "H 0.445 -1.175 2.496", "H 1.609 1.766 -0.424", "H -1.216 -0.722 -1.235", "H 1.431 -2.403 0.756", "H 4.050 -2.463 1.522", "H 4.321 -0.651 -0.067", "H 3.256 -0.252 2.103", "H -0.719 1.730 -0.889", "H 1.992 -1.923 -0.692", "H -3.346 -0.661 -2.194", "H -2.988 0.339 -0.693", "H -3.210 0.179 1.028", "H -1.668 1.189 0.303", "H -1.807 1.187 -2.446", "H -1.638 2.724 -2.718"], "the products' complex": ["C 0.085 1.106 2.883", "Si 0.341 0.970 1.062", "O 1.582 1.959 0.618", "O -1.068 1.381 0.315", "N -1.148 -2.498 0.540", "Si -2.768 -1.852 0.403", "O 1.949 1.649 -2.108", "O 0.784 -0.555 0.594", "O -0.790 1.456 -2.400", "O 2.416 -0.955 -1.551", "H -0.715 0.420 3.207", "H 1.004 0.841 3.428", "H -0.205 2.129 3.169", "H 1.808 1.974 -0.342", "H -0.965 -3.025 1.398", "H -0.851 -3.082 -0.246", "H -2.843 -1.090 -0.864", "H -2.998 -0.966 1.567", "H -3.827 -2.897 0.390", "H -1.056 1.386 -0.676", "H 2.258 0.708 -2.040", "H 2.572 2.104 -2.694", "H 0.067 -1.263 0.576", "H -0.990 0.609 -2.826", "H 0.193 1.535 -2.436", "H 3.304 -1.176 -1.233", "H 1.861 -0.869 -0.734"], "saddle 3": ["C -0.045 2.536 1.227", "Si -0.448 0.927 0.398", "O -0.510 -0.453 1.254", "O -0.270 0.849 -1.226", "N -2.362 1.093 0.298", "Si -3.277 -0.443 -0.048", "O 1.923 0.592 0.539", "O 2.237 -2.683 -1.212", "O 1.692 -0.396 -2.551", "O 1.562 -1.881 1.149", "H 0.299 2.356 2.258", "H -0.918 3.205 1.269", "H 0.762 3.053 0.687", "H 0.311 -1.094 1.288", "H 0.514 0.419 -1.661", "H -2.586 1.809 -0.407", "H -3.461 -1.133 1.240", "H -4.578 -0.032 -0.619", "H -2.500 -1.231 -1.019", "H 2.366 0.667 -0.319", "H -2.706 1.492 1.183", "H 1.979 -2.450 -0.254", "H 1.640 -3.400 -1.476", "H 1.919 -1.246 -2.083", "H 2.533 0.072 -2.659", "H 1.954 -2.235 1.959", "H 1.969 -0.394 0.785"], "intermediate 2": ["C -0.224 2.640 1.104", "Si -0.250 0.858 0.535", "O -0.827 -0.333 1.569", "O -0.291 0.597 -1.108", "N -2.425 1.139 0.244", "Si -3.373 -0.348 0.038", "O 1.412 0.420 0.836", "O 2.653 -2.708 -1.560", "O 1.997 -0.188 -2.414", "O 2.198 -2.137 1.058", "H 0.803 3.033 1.153", "H -0.658 2.718 2.116", "H -0.812 3.295 0.443", "H -0.131 -0.857 1.991", "H 0.553 0.302 -1.525", "H -2.503 1.766 -0.562", "H -3.766 -0.840 1.375", "H -4.598 -0.050 -0.748", "H -2.580 -1.356 -0.694", "H 1.954 -1.173 0.998", "H -2.763 1.677 1.048", "H 2.503 -2.576 -0.587", "H 2.003 -3.376 -1.827", "H 1.844 -0.206 -3.370", "H 2.229 -1.120 -2.171", "H 2.976 -2.170 1.634", "H 2.076 0.992 0.425"], "saddle 4": ["C -0.233 2.632 1.134", "Si -0.204 0.863 0.533", "O -0.798 -0.347 1.527", "O -0.267 0.641 -1.111", "N -2.458 1.154 0.234", "Si -3.387 -0.335 0.017", "O 1.452 0.439 0.828", "O 2.611 -2.728 -1.539", "O 1.976 -0.217 -2.432", "O 2.248 -2.119 1.086", "H 0.787 3.039 1.219", "H -0.698 2.685 2.133", "H -0.811 3.286 0.464", "H -0.111 -0.893 1.936", "H 0.563 0.320 -1.542", "H -2.519 1.783 -0.571", "H -3.737 -0.866 1.351", "H -4.641 -0.055 -0.732", "H -2.597 -1.315 -0.757", "H 2.008 -1.156 1.016", "H -2.792 1.690 1.040", "H 2.495 -2.582 -0.565", "H 1.944 -3.390 -1.777", "H 1.812 -0.253 -3.386", "H 2.199 -1.146 -2.172", "H 3.042 -2.147 1.641", "H 2.115 1.018 0.426"]}, "run_times": ["search by a learned potential (OrbMol-v2) plus a model of solvation (27 atoms): 604 s on 32 vCPUs (AMD EPYC).", "convergence of saddles, with the descents to their ends, by B3LYP-D4 in C-PCM water, in PySCF, 6 runs (27 atoms): 465 to 1,476 s each on 8 vCPUs (AMD EPYC, Intel Xeon).", "relaxation of the lowest candidates by B3LYP-D4 in C-PCM water, in PySCF, 4 runs (27 atoms): 348 to 462 s each on 8 vCPUs (AMD EPYC, Intel Xeon).", "vibrations by B3LYP-D4 in C-PCM water, in PySCF, 9 runs (15 to 27 atoms): 146 to 1,189 s each on 16 vCPUs (AMD EPYC, Intel Xeon).", "search by a learned potential (OrbMol-v2) plus a model of solvation, 3 runs (11 to 15 atoms): 84 to 287 s each on 16 vCPUs (AMD EPYC).", "relaxation of the lowest candidates by B3LYP-D4 in C-PCM water, in PySCF, 5 runs (3 to 15 atoms): 17 to 168 s each on 4 vCPUs (AMD EPYC).", "vibrations by B3LYP-D4 in C-PCM water, in PySCF, 4 runs (3 to 12 atoms): 7 to 235 s each on 4 vCPUs (AMD EPYC, Intel Xeon).", "search by a learned potential (OrbMol-v2) plus a model of solvation, 2 runs (3 to 7 atoms): 10 to 22 s each on 4 vCPUs (AMD EPYC).", "def2-TZVPD single points in PySCF, in four functionals in SMD water, and in ωB97M-V also in C-PCM and a vacuum, 13 runs (3 to 27 atoms): 18 to 1,075 s each on 4 vCPUs (AMD EPYC, Intel Xeon)."]}